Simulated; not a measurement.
{"formula": "ErAu", "space_group": "Pm-3m", "property": "relaxed structure and ground state", "method": {"name": "PBE0", "program": "our DFT code", "in_general": "The crystal is relaxed with density functional theory in our DFT code, a plane-wave PAW code, using PBE0, a hybrid functional with a quarter of exact exchange, with spin. DFT starts from a learned potential's guess (PET-MAD or PET-OMat) where that lies near the starting structure, and from the starting structure too where the guess goes far. A few collinear magnetic orders are tried wherever a moment survives, and the relaxation keeps the starting symmetry unless such an order lowers it. All this is at 0 K, for perfectly ordered crystals, without zero-point energy, spin–orbit coupling, a Hubbard U or long-range dispersion forces. Here r²SCAN relaxes each crystal first and searches its magnetic orders. PBE0 then relaxes it again on a coarser k-mesh, and its energy is corrected to the usual mesh by the change that r²SCAN shows between the two. In HSE06, where we tested it, that leaves an error of about 2 meV per atom in an insulator, and up to 20 in a metal. Where both functionals give a crystal no moments and a gap of over 0.15 eV, and r²SCAN shows that the coarser mesh displaces its structure, that is corrected in the same way.", "caveats": ["Holding 4f in the core can leave false steps in formation energy against La and Lu, which keep it in the valence. We haven't measured them in PBE0. A frozen 4f shell overstates the lanthanides' contraction. In our r²SCAN tests against measured cells, insulators' volumes were typically 2% too large with Pr or Nd and 1 to 2% too small with Dy to Tm, against 0.5% too large with Y, La or Lu.", "Our PAW files hold the 4f electrons of Er in the core, as those of a trivalent ion, so its 4f moments and levels are left out unless a method treats that shell by name."]}, "notes": ["Er is calculated as trivalent, with its 4f electrons held in the core, so their moment and levels are left out. Its PAW file is pslibrary's, regenerated by Quantum ESPRESSO 7.5's atomic code with an added f projector that was set by agreement with VASP.", "Holding 4f in the core can leave false steps in formation energy against La and Lu, which keep it in the valence. We haven't measured them in PBE0. A frozen 4f shell overstates the lanthanides' contraction. In our r²SCAN tests against measured cells, insulators' volumes were typically 2% too large with Pr or Nd and 1 to 2% too small with Dy to Tm, against 0.5% too large with Y, La or Lu.", "PBE0 began from r²SCAN's result, and ran on a coarser k-mesh. Its energy is corrected to the usual mesh by the change that r²SCAN shows between the two, which in a metal leaves it uncertain by 5 to 20 meV per atom."], "values": {"volume_Å3_per_atom": 22.43, "density_g_per_cm3": 13.48, "formation_energy_eV_per_atom": -0.884, "band_gap_eV": 0.0, "magnetic_order_without_4f_moments": "none"}, "structure": {"cell": {"a": 3.553}, "sites": [["Er", "1a", 0, 0, 0], ["Au", "1b", 0.5, 0.5, 0.5]], "relaxed_in": "PBE0", "starting_structure": "a measured one from the Crystallography Open Database", "before_relaxation": {"space_group": "Pm-3m", "cell": {"a": 3.535}, "sites": [["Er", "1a", 0, 0, 0], ["Au", "1b", 0.5, 0.5, 0.5]]}}, "measured": ["Measured at an unlisted temperature: a = 3.535 Å (McMasters et al., Journal of the Less Common Metals, 1971; COD 1510124). The relaxed volume is 1.5% larger."], "notes_on_the_results": {"notes": ["Relaxed ErAu: space group Pm-3m, 2 atoms in the primitive cell, 22.43 Å³ per atom, 13.48 g/cm³", "Neighbours: Er has 8 Au at 3.08 Å and 6 Er at 3.55 Å. Au has 8 Er at 3.08 Å and 6 Au at 3.55 Å.", "Formation energy: −0.884 eV per atom, from hcp Er (space group P6_3/mmc, with weak ferromagnetic 5d moments in PBE0) and fcc Au (space group Fm-3m).", "Magnetism: no moments. Er's 4f moment is left out, since its 4f electrons are held in the core. No lower state with moments came from a search in r²SCAN.", "r²SCAN had relaxed the crystal to 22.10 Å³ per atom.", "Band gap (PBE0): none, so it is a metal."]}, "run_times": {"this_calculation": ["Our DFT code, r²SCAN single point, 6 runs (2 atoms): from 2 s (256 k-points, spin-polarised) to 5 s (1,372 k-points, spin-polarised, light settings) on 4 vCPUs (AMD EPYC), summing to 17 s.", "Our DFT code, r²SCAN relaxation, 2 runs (2 atoms): 12 s (2,048 k-points, 6 steps) and 13 s (4,394 k-points, 4 steps) on 4 vCPUs (AMD EPYC).", "Our DFT code, PBE0 relaxation (2 atoms, 11×11×11 k-mesh, 4 steps): 10 min on 16 vCPUs (AMD EPYC).", "Together these used 2.8 vCPU-hours."]}}